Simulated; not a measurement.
{"formula": "Ca2Au12Zn5", "space_group": "R-3m", "property": "relaxed structure and formation energy", "method": {"name": "r²SCAN", "program": "dft", "known_error": "On alloys and other crystals with few anions or none in our tests, it missed measured formation enthalpies by 0.05 eV per atom and volumes by 1.5% on average. Its competing phases and elements may have used any of our builds. Put on one zero, their energies agreed within 0.13 meV per atom in nine of ten, but about one magnetic run in fifty ended in another state."}, "notes": ["A learned potential took the relaxation's first steps, and DFT finished it. No distortion of lower symmetry was looked for, except any that an order of spins or orbitals brings, so the crystal may be unstable against one.", "The values with spin–orbit coupling rest on a further run, with no atom moved. All the others leave it out.", "The hull is built from a list of measured and predicted phases of these elements, in the same method. Most of those were relaxed by a learned potential and then loosely by DFT, which in a few left the potential's cell as it was.", "In our tests the cohesive energies of 22 transition metals missed by 0.4 eV per atom on average, and a compound carries its elements' errors in proportion.", "The states at the Fermi level are averaged over about 0.1 eV.", "A label such as Au1 counts that element's sites, in the structure's order.", "The formation energy is relative to fcc Ca, fcc Au and hcp Zn.", "Our list of phases has no other structure of this formula, so none was compared."], "values": {"formation_energy_eV_per_atom": -0.357, "energy_above_hull_meV_per_atom": 57, "cohesive_energy_eV_per_atom": 3.13, "band_gap_eV": 0.0, "states_at_fermi_level_per_eV_per_atom": 0.32, "unenhanced_sommerfeld_coefficient_mJ_per_K2_per_mol_of_atoms": 0.75, "density_g_per_cm3": 13.12, "volume_Å3_per_atom": 18.45, "magnetic_order": "none", "formation_energy_with_spin_orbit_eV_per_atom": -0.366, "band_gap_with_spin_orbit_eV": 0.0, "states_at_fermi_level_with_spin_orbit_per_eV_per_atom": 0.34, "dimensions_of_bonding": 3, "is_polar": false, "nearest_neighbours_Å": {"Au–Zn": 2.62, "Zn–Zn": 2.69, "Ca–Au": 3.25}, "neighbours": {"Ca": "15 Au at 3.25 to 3.68 Å, 4 Zn (1 at 3.52 and 3 at 3.70 Å) and 1 Ca at 4.22 Å", "Au1": "4 Zn (2 at 2.74 and 2 at 3.16 Å), 6 Au (2 at 2.80, 2 at 2.86 and 2 at 2.90 Å) and 2 Ca at 3.25 Å", "Au2": "3 Zn (2 at 2.62 and 1 at 2.78 Å), 6 Au (2 at 2.80 and 4 at 2.90 Å) and 3 Ca (1 at 3.44, 1 at 3.45 and 1 at 3.68 Å) [distorted icosahedron]", "Zn1": "4 Zn (1 at 2.69 and 3 at 2.87 Å), 9 Au (3 at 2.78 and 6 at 3.16 Å) and 1 Ca at 3.52 Å", "Zn2": "8 Au (4 at 2.62 and 4 at 2.74 Å), 2 Zn at 2.87 Å and 2 Ca at 3.70 Å [icosahedron]"}, "lowest_mixture_of_other_formulas": [{"formula": "CaAu8Zn4", "space_group": "I4/mmm", "share_of_atoms": 0.513, "formation_energy_eV_per_atom": -0.363, "structure_is_from": "OQMD"}, {"formula": "Ca2Au9Zn3", "space_group": "C2/c", "share_of_atoms": 0.461, "formation_energy_eV_per_atom": -0.488, "structure_is_from": "Alexandria"}, {"formula": "Au3Zn", "space_group": "Cmce", "share_of_atoms": 0.026, "formation_energy_eV_per_atom": -0.149, "structure_is_from": "the Materials Project"}], "energy_above_that_mixture_meV_per_atom": 57}, "structure": {"cell": {"a": 9.329, "c": 13.951}, "sites": [["Ca", "6c", 0, 0, 0.3488], ["Au", "18f", 0.3061, 0, 0], ["Au", "18h", 0.1556, 0.8444, 0.1805], ["Zn", "6c", 0, 0, 0.0963], ["Zn", "9d", 0.5, 0, 0.5]], "relaxed_in": "r²SCAN", "before_relaxation": {"source": "a calculated one from the Alexandria database", "space_group": "R-3m", "cell": {"a": 9.447, "c": 14.101}, "sites": [["Ca", "6c", 0, 0, 0.3499], ["Au", "18f", 0.3076, 0, 0], ["Au", "18h", 0.1572, 0.8428, 0.1797], ["Zn", "6c", 0, 0, 0.0994], ["Zn", "9d", 0.5, 0, 0.5]]}}, "notes_on_the_results": {"notes": ["No lower state came from starting with parallel spins."]}, "run_times": {"relaxation_and_ground_state": ["The learned potential PET-MAD, first guess at the structure, which DFT may not use (19 atoms): 13 s on 4 vCPUs (AMD EPYC).", "r²SCAN single point, 2 runs (19 atoms): 25 s (32 k-points, spin-polarised) and 28 s (108 k-points, light settings) on 4 vCPUs (Intel Xeon).", "r²SCAN single point, 3 runs (19 atoms): from 13 s to 14 s (both of those: 108 k-points, spin-polarised, light settings) on 16 vCPUs, summing to 40 s.", "r²SCAN relaxation (19 atoms, 112 k-points, 5 steps): 21 s on 16 vCPUs (Intel Xeon).", "r²SCAN single point with band energies (19 atoms, 175 k-points, bands at 101 k-points): 38 s on 16 vCPUs (Intel Xeon).", "r²SCAN single point with density of states (19 atoms, 4×4×4 k-mesh, 8×8×8 k-mesh for the density of states): 24 s on 16 vCPUs (Intel Xeon).", "r²SCAN+SOC single point with density of states (19 atoms, 4×4×4 k-mesh, 8×8×8 k-mesh for the density of states): 86 s on 16 vCPUs (Intel Xeon).", "Together these used 60 vCPU-minutes."]}}